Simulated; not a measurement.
{"formula": "Ce2MgPd3Si4", "space_group": "P-4m2", "property": "vacancy", "of": {"defect": "Mg vacancy", "charge": 0}, "method": {"name": "r²SCAN supercell, relaxed in a fixed cell", "program": "dft", "known_error": "In 25 pure metals the vacancy's energy was 0.3 eV from the measured one on average and up to 1.1 eV off; no alloy or metallic compound was checked, and of magnetic compounds only two oxides, whose O vacancies were 0.3 and 0.9 eV too high."}, "notes": ["The remaining notes are on the crystal's structure and ground state.", "r²SCAN leaves the 4f electron of trivalent Ce at the Fermi level, which can make an insulator a metal. A partly filled 4f shell has several states in r²SCAN, and a calculation can end in one that is up to 0.1 eV per atom above the lowest.", "r²SCAN can give a metal moments that are too large, or that the real one lacks, and can choose the wrong order."], "caution": "Some of these results are doubtful; see the notes after them.", "structure": {"cell": {"a": 4.209, "c": 10.423}, "sites": [["Ce", "2g", 0, 0.5, 0.2602], ["Mg", "1a", 0, 0, 0], ["Pd", "1b", 0.5, 0.5, 0], ["Pd", "2g", 0, 0.5, 0.6161], ["Si", "1c", 0.5, 0.5, 0.5], ["Si", "1d", 0, 0, 0.5], ["Si", "2g", 0, 0.5, 0.8505]], "relaxed_in": "r²SCAN", "starting_structure": "a calculated one from the Alexandria database"}, "values": {"formation_energy_with_its_atom_put_in_its_element_eV": null, "element_as": null, "change_of_net_moment_muB": null}, "ground_state": {"method": "r²SCAN", "program": "dft", "energy_above_hull_meV_per_atom": 43, "magnetic_order": "antiferromagnetic"}, "notes_on_the_results": {"notes": ["Another defect let the crystal relax to a form that is 4 meV per atom lower, so the crystal may be unstable, though in a metal so small a gain may come from the sampling of k-points.", "Its energy isn't settled. Its run on the final, finer k-points didn't finish, which leaves only its energy on the relaxation's. The supercell's run with the atom put back didn't finish, so it isn't known how much the crystal itself gains by distorting. In a supercell of 80 atoms that repeats every 11.9 Å, the calculation gave 1.66 eV for the vacancy on Mg, against hcp Mg (space group P6_3/mmc). A lone vacancy's energy in this crystal may be very different, so nothing here counts as a value. A learned potential (PET-OMat) gave DFT its first guess."]}, "run_times": {"this_property": ["The learned potential PET-OMat, relaxations of a supercell with a vacancy (79 atoms, 2 defect positions): 54 s on 16 vCPUs (AMD EPYC).", "r²SCAN relaxation in a fixed cell, with its SCF unconverged, 3 runs (16 k-points, spin-polarised): from 31 min (79 atoms) to 41 min (80 atoms) on 16 vCPUs (Intel Xeon), summing to 1.8 h.", "r²SCAN relaxation in a fixed cell, 2 runs (79 atoms, 16 k-points, spin-polarised): 1.7 h (5 steps) and 3.5 h (4 steps) on 32 vCPUs (Intel Xeon).", "r²SCAN single point, 3 runs (spin-polarised): from 9.0 min (40 atoms, 32 k-points) to 25 min (79 atoms, 16 k-points) on 16 vCPUs (Intel Xeon), summing to 54 min.", "r²SCAN single point (79 atoms, 16 k-points, spin-polarised): 1.8 h on 32 vCPUs (Intel Xeon).", "r²SCAN single point, with its SCF unconverged, 2 runs (79 atoms, spin-polarised): 40 min (16 k-points) and 1.8 h (5×5×5 k-mesh) on 16 vCPUs (Intel Xeon).", "r²SCAN single point, with its SCF unconverged, 2 runs (79 atoms, 5×5×5 k-mesh, spin-polarised): 3.5 to 3.9 h each on 32 vCPUs (Intel Xeon).", "r²SCAN single point, out of memory, 2 runs (79 atoms, 5×5×5 k-mesh, spin-polarised): 2 s each on 32 vCPUs.", "r²SCAN single point, unfinished (79 atoms, 5×5×5 k-mesh, spin-polarised): 5.0 h on 16 vCPUs (Intel Xeon).", "r²SCAN relaxation in a fixed cell, unfinished (80 atoms, 16 k-points, spin-polarised): 5.0 h on 32 vCPUs (Intel Xeon).", "Together these used 783 vCPU-hours.", "Its runs, timed or not, include those on the perfect crystal, but not any shared ones behind its element's energy."]}}